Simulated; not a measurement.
{"formula": "In6WO12", "space_group": "R-3", "property": "point defect", "of": {"defect": "In vacancy"}, "method": {"name": "HSE06 supercell at one k-point, with the atoms relaxed from where r²SCAN left them after a search in PBEsol, and corrected for its size, with r²SCAN's changes of energy in a larger supercell of 152 atoms", "program": "VASP 6.6.1, with our DFT code for the band gap and the permittivities, and pydefect 0.10.1 for the correction", "known_error": "This sort of defect wasn't checked systematically, but donors' levels deeper than 0.1 eV were 0.3 eV from measured ones on average, and anion vacancies' 0.5 eV; those tests had no larger supercell and no relaxation in the hybrid."}, "notes": ["Charges from +3 to −3 were calculated, in a supercell of 76 atoms whose images lie 9.5 Å apart. There, at one mean-value k-point, away from Γ, VASP relaxed 68 defect structures with PBEsol, and then, with r²SCAN, the best at each charge that the defect held. A relaxation stops, often at its first step in the second functional, once it is predicted to gain under 4 meV more in the first or 8 meV in the second, and that gain is counted. One that runs out of steps may have up to 50 meV left. The size correction (after Kumagai and Oba) uses a static permittivity of 18 to 45 by axis.", "The remaining notes are on the crystal's structure and ground state.", "The gap in r²SCAN is typically 20 to 30% too narrow, by our tests."], "caution": "Some of these results are doubtful; see the notes after them.", "values": {"stable_charges": null, "transition_levels": null}, "structure": {"cell": {"a": 9.517, "c": 8.951}, "sites": [["In", "18f", 0.0331, 0.2492, 0.6442], ["W", "3a", 0, 0, 0], ["O", "18f", 0.0167, 0.1766, 0.8813], ["O", "18f", 0.0193, 0.2186, 0.3945]], "relaxed_in": "r²SCAN", "starting_structure": "a measured one from the Crystallography Open Database"}, "ground_state": {"method": "r²SCAN", "program": "our DFT code", "energy_above_hull_meV_per_atom": 7, "magnetic_order": "none"}, "notes_on_the_results": {"notes": ["VASP then relaxed the perfect cell and eight of the defect's structures in HSE06, on the same lattice. The perfect cell's atoms moved by up to 0.02 Å, which gained 0.05 eV, and the defect's structures were given the same moves beforehand. The valence-band top is the perfect cell's highest level, moved by r²SCAN's step from its k-point to the true top. The gap of 3.76 eV is HSE06's by our DFT code on r²SCAN's structure, plus the 0.06 eV by which relaxing widened it at the cell's k-point. These values leave out spin–orbit coupling, which hardly changes the ground state's gap.", "With r²SCAN, VASP also relaxed the states that are stable or nearly so in a larger supercell, of 152 atoms whose images lie 12.5 Å apart, and corrected them likewise. That changed their energies by +0.28 eV at +3, +0.19 eV at +2, −0.11 eV at +1, −0.19 eV at 0, −0.27 eV at −1, −0.12 eV at −2 and −0.02 eV at −3. HSE06 wasn't run in that cell, and its energies at those charges are given the same changes. A still larger cell might move a level by up to as much again, either way.", "Its levels in HSE06 aren't settled, since not every run finished soundly.", "Counting from the valence-band top, the study from r²SCAN's energies, in HSE06's gap of 3.70 eV on r²SCAN's structure, has (+3/+2) at 0.58 eV; (+2/+1) at 1.55 eV; (+1/0) at 1.65 eV; (0/−3) at 1.80 eV. Not all of that study's levels are settled.", "These further numbers aren't settled. By HSE06's own states, at +3, +2, +1, 0, −1, −2 and −3, (+3/+2) lies 0.72 eV above the valence-band top, the metastable (−2/−3) lies 1.43 eV above the valence-band top, (+2/+1) lies 1.50 eV above the valence-band top, (+1/0) lies 1.66 eV above the valence-band top and (0/−3) lies 1.86 eV above the valence-band top."]}, "run_times": {"this_property": ["Our DFT code, r²SCAN single point (19 atoms, 54 k-points): 5 s on 4 vCPUs (Intel Xeon 6975P-C).", "Our DFT code, HSE06 single point with band energies (19 atoms, 54 k-points, bands at 2 k-points): 58 s on 16 vCPUs (AMD EPYC).", "Our DFT code, r²SCAN single point with band energies (19 atoms, 100 k-points, bands at 4 k-points): 14 s on 4 vCPUs (Intel Xeon Platinum 8488C).", "Our DFT code, r²SCAN DFPT Γ-point phonons, permittivity and Born charges with their ground state (19 atoms, 81 k-points, further k-points of its own for the field's response): 52 s on 16 vCPUs (AMD EPYC).", "pydefect, finite-size charge corrections, 99 runs: 2 to 5 s each on 4 vCPUs, summing to 4.3 min.", "Its runs, timed or not, include those on the perfect crystal, and the semilocal search for the defect's structures."]}}